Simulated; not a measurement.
{"formula": "Sc7In3", "space_group": "Immm", "property": "orbital make-up of the electronic states", "method": {"name": "r²SCAN, with Löwdin's projections of the states", "program": "our DFT code", "known_error": "In our tests on 61 crystals, our DFT code and VASP agreed within 0.05 eV on a centre and 1 point on a share nine times in ten, but another choice of orbitals often changes a share by 10 to 60% of itself, and typically moves a centre by 0.1 eV, or by 0.3 for an early metal's d and 0.7 for a metal's p."}, "notes": ["Our DFT code projects the states on free atoms' orbitals, made orthogonal by Löwdin's method, and our own script averages over energy, so counts and shares are approximate.", "A shell's centre is the mean energy of the middle 80% of its filled states, over all its element's atoms, and its marks are the means around their 10% and 90% points. Its count includes its share of the bonds, so a formally empty shell has one too.", "Energies are from the Fermi level, and states are counted down to −17 eV. A shell may have gaps between its marks, so its centre is a mean and needn't be a level. Weight in a distant band can pull a mark far out, and the centre too.", "Densities of states are of both spins, and are converged to about 5%, except beside narrow peaks and in dips. Those at the Fermi level are averaged over about 0.1 eV, so beside a steep edge they take in its tail.", "The rest of the states lies in shells that aren't named, such as most elements' outer s, or in no orbital, as between the atoms. Most metals' empty p shells aren't projected on, so their neighbours' counts and shares take in part of that weight.", "The d shell of Sc is wide enough to take in part of the neighbours' states, so its weight in the filled states and at the Fermi level can be too high.", "These states are calculated without spin–orbit coupling, which would split In 5p.", "The remaining notes are on the crystal's structure and ground state.", "r²SCAN can give a metal moments that are too large, or that the real one lacks, and can choose the wrong order."], "caution": "The crystal's structure or ground state is in some doubt; see the notes after the results.", "values": {"filled_shells": {"Sc 3d": {"electrons_per_atom": 1.8, "centre_eV": -1.16, "lower_mark_eV": -3.6, "upper_mark_eV": -0.2}, "In 5s": {"electrons_per_atom": 1.3, "centre_eV": -5.88, "lower_mark_eV": -6.9, "upper_mark_eV": -3.7}, "In 5p": {"electrons_per_atom": 2.9, "centre_eV": -1.89, "lower_mark_eV": -3.7, "upper_mark_eV": -0.7}}, "states_at_the_fermi_level_per_eV_per_atom": 0.57, "mean_states_per_eV_per_atom_in_ranges_from_the_fermi_level": {"−1.5 to 0 eV": 0.91, "−0.3 to 0 eV": 0.65, "0 to 0.3 eV": 0.72, "0 to 1.5 eV": 1.08}, "shares_at_the_fermi_level_percent": {"Sc 3d": 84, "In 5p": 8, "the rest": 8}, "states_at_the_fermi_level_per_eV_per_atom_of_its_element": {"Sc 3d": 0.69, "In 5s": 0.004, "In 5p": 0.15}}, "structure": {"cell": {"a": 4.844, "b": 6.325, "c": 15.13}, "sites": [["Sc", "2a", 0, 0, 0], ["Sc", "4j", 0.5, 0, 0.2996], ["Sc", "8l", 0, 0.2458, 0.3944], ["In", "2d", 0.5, 0, 0.5], ["In", "4i", 0, 0, 0.1968]], "relaxed_in": "r²SCAN", "starting_structure": "a calculated one from the Alexandria database"}, "ground_state": {"method": "r²SCAN", "program": "our DFT code", "energy_above_hull_meV_per_atom": 15, "magnetic_order": "ferromagnetic", "kind_of_order_is_decided_in_this_method": false}, "notes_on_the_results": {"notes": ["Within 1.5 eV of the Fermi level the density of states, per eV and atom and averaged over about 0.1 eV, is highest (1.38) at +0.90 eV. Within 1.5 eV of the Fermi level it is lowest (0.57) at the Fermi level.", "The remaining notes are on the crystal's structure and ground state.", "The magnetic order is undecided, since the lowest states are too close to rank with confidence."]}, "run_times": {"this_property": ["Our DFT code, r²SCAN single point with density of states (10 atoms, 8×8×8 k-mesh, 14×14×14 k-mesh for the density of states, spin-polarised): 1.7 min on 16 vCPUs (AMD EPYC)."]}}